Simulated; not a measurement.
{"formula": "Hg2MnTe3", "space_group": "P3m1", "property": "Bader charges", "method": {"name": "r²SCAN+rVV10, with Bader's analysis of the density", "program": "our DFT code", "known_error": "In our tests on over 100 crystals, our DFT code's and VASP's mean charges of an element differed by 0.01 e in the median, and by about 0.3 e at most, in perchlorates, where our DFT code's match a calculation with all the electrons."}, "notes": ["Sites are numbered by element in the order of the structure's list, and are given only where an element's atoms differ by 0.05 e or more.", "A Bader charge is not an oxidation state: in a salt it's usually smaller, and in an alloy it also counts how the atoms share the space.", "Our own script averages the atoms' charges, and gives any maximum of the density on a bond between two like atoms of a non-metal or metalloid to those atoms.", "The values leave out spin–orbit coupling.", "The remaining notes are on the crystal's structure and ground state.", "A non-collinear magnetic order, of which none was calculated, may be lower.", "The ground state's two gaps alone don't show whether spin–orbit coupling has inverted the bands.", "r²SCAN+rVV10 can choose the wrong magnetic order, or give one to a crystal that really has none."], "caution": "The crystal's structure or ground state is in some doubt; see the notes after the results.", "structure": {"cell": {"a": 4.565, "c": 11.102}, "sites": [["Hg", "1a", 0, 0, 0], ["Hg", "1b", "1/3", "2/3", 0.3419], ["Mn", "1c", "2/3", "1/3", 0.6654], ["Te", "1a", 0, 0, 0.2533], ["Te", "1b", "1/3", "2/3", 0.5972], ["Te", "1c", "2/3", "1/3", 0.9101]], "relaxed_in": "r²SCAN+rVV10", "starting_structure": "a calculated one from the Materials Project"}, "values": {"mean_charges_e": {"Hg": 0.17, "Mn": 0.97, "Te": -0.44}, "charges_of_unlike_sites_e": {"Te1": -0.16, "Te2": -0.78, "Te3": -0.37}, "mean_basin_volumes_Å3": {"Hg": 29.5, "Mn": 17.7, "Te": 41.2}}, "ground_state": {"method": "r²SCAN+rVV10", "program": "our DFT code", "energy_above_hull_meV_per_atom": 17, "magnetic_order": "antiferromagnetic"}, "notes_on_the_results": {"notes": ["The remaining notes are on the crystal's structure and ground state.", "In its magnetic order, a distortion strains the crystal by up to 0.3% and shifts atoms by up to 0.02 Å, which is averaged out in the structure that is given.", "Calculated moments can open a gap as narrow as this crystal's in one that is really a metal, as r²SCAN's do in TaSe₂, though a real gap may also be wider."]}, "run_times": {"this_property": ["Our DFT code, r²SCAN+rVV10 single point with Bader charges (12 atoms, 96 k-points, spin-polarised): 71 s on 16 vCPUs (Intel Xeon)."]}}